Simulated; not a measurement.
{"material": "amorphous SiO₂/largely crystalline HfO₂ with an oxide layer of Te, at 10.9×10¹⁴ cations/cm²", "family": "thinner and thicker dipole layers between amorphous silica and largely crystalline hafnia", "design": {"dopant": "Te", "codopant": null, "share": 50, "cations": 12}, "added_cations_1e14_per_cm2": {"Te": 10.88}, "method": "Learned potentials made this structure. NEP89 quenched the two films, and PET-MAD relaxed them, and then, with every mass set to 25 u, melted the middle of the stack at 5000 K, held it at 3200 K for 4.5 ps, cooled it to 1400 K in 9 ps and then to 100 K, and relaxed it. r²SCAN at 500 eV (PAW, Γ point, dipole correction) then relaxed it for up to 12 steps, towards 0.12 eV/Å. Atoms tagged 0 stayed where the potentials put them, and those tagged 2 moved as one body. The undoped stacks' and crystalline oxides' values were calculated beforehand in the DFT code, with the same PAW files. A threshold shift is the vacuum step of a blank, which is the same stack with a layer of HfO₂, less this stack's. The blank's layer has as many cations as this one. What HSE06 adds to the blank is taken from a blank with eight. No cell was tested for whether bonds still join the silica to the hafnia.", "check_against_measurements": "At this dose the method failed its check. With La, Al and Y, mean shifts from the blank were 0.37 V off, where predicting no shift gives 0.29, though the three came out in the measured order. From the stack with no layer, which wasn't the check's zero, they were 0.20 V off. The measured values were interpolated or scaled from other doses, and the other elements and quantities are unchecked at this one. No measured shift was compared for Te.", "limits": "There is no silicon channel, gate metal or fixed charge, and the layer was put at the interface by hand. The potentials have no explicit long-range electrostatics. PET-MAD's energies favour large dipoles more than r²SCAN's do, so it probably exaggerates differences between layers. The slab's free faces can set its gap. The melt's height is fixed by an assumed volume for each oxide, which the added thickness mostly repeats.", "note": "This is one small glass. Its step scatters from glass to glass by 0.6 to 1.2 V, depending on the layer, so only the mean of many is a prediction. A state's shares are as the DFT code divides it among the atoms, and another division would give other shares.", "zero_of_the_shifts": "The blank only adds HfO₂ to HfO₂, which should shift nothing, yet its vacuum step lies 0.41 ± 0.05 V from that of the stack with no layer, for an unknown cause. So the zero of these shifts is unsure by about that much, and those from the blank were mostly more negative than the measured ones.", "threshold_shift_of_all_cells_V": {"mean": -0.941, "standard_error": 0.08, "cells": 128, "mean_from_the_stack_with_no_layer": -0.531}, "r2SCAN": {"vacuum_step_hafnia_less_silica_eV": -0.995, "slab_gap_eV": 3.228, "highest_filled_state_shares": {"Si": 0.01, "O": 0.78, "Hf": 0.02, "Te": 0.19}, "lowest_empty_state_shares": {"Si": 0.0, "O": 0.46, "Hf": 0.07, "Te": 0.46}, "threshold_shift_V": -0.73, "largest_force_left_eV_per_angstrom": 0.109, "dopants": {"Te": {"effective_coordination_number": 3.25, "oxygen_bond_angstrom": 1.921, "share_of_its_oxygens_on_Si": 0.34, "share_of_its_oxygens_on_Hf": 0.53}}, "Si_O_Si_bridges": 39, "oxygens_on_one_Si": 18, "O_O_bonds": 0}, "structure_from_the_learned_potentials": {"cell_angstrom": [10.5, 10.5, 32.0], "elements": "Si Si O O O O Si Si O Si Si Si O O Si O O O O O Si Si Si O Si Si O O Si Si O Si O O O O O Si Si O O O O O O O O O O O Si O Si O O O Si O O O Si O O O O O O O O Si Si O O O O O O O O Hf Hf O Hf Hf O O Hf O O Hf Hf O O O Hf O O O O O O O Hf O O Hf Hf Hf Hf O O Hf Hf O O O Hf Hf O O O O O O Hf O O Hf Hf O O O O Hf O O Hf O O O Hf O Hf O O O Te Te O Te O O O O O O Te O O O Te O O O Te O O O O Te Te O O Te O Te Te O Te O", "tags": "010100010111011111010101011000001110111100011011101101011010000110011010122222112222222112211212121211111112222112212221112122121212211111221111111111111111111111111111111111111111", "positions_angstrom": [[0.085, 1.847, 6.393], [1.075, 8.176, 9.454], [5.733, 1.923, 9.055], [4.818, 9.582, 17.561], [9.48, 2.924, 5.762], [9.494, 8.159, 6.333], [8.336, 3.964, 6.388], [2.126, 6.517, 13.737], [6.788, 7.422, 6.103], [3.41, 4.259, 11.214], [6.752, 1.376, 10.182], [4.853, 10.483, 16.198], [6.843, 3.628, 5.814], [5.219, 8.313, 11.889], [5.27, 9.246, 10.542], [1.771, 7.44, 15.014], [9.267, 7.807, 21.149], [1.43, 8.992, 10.793], [8.656, 5.58, 6.284], [10.095, 8.481, 13.846], [0.212, 9.227, 6.684], [0.233, 3.976, 11.413], [4.4, 2.756, 8.66], [4.224, 3.516, 12.383], [8.275, 7.118, 6.765], [8.884, 7.062, 9.848], [0.689, 9.425, 16.226], [4.267, 8.167, 5.321], [3.259, 9.254, 6.072], [3.869, 7.798, 8.44], [1.657, 8.867, 5.96], [5.261, 3.991, 6.075], [10.248, 2.83, 12.512], [7.794, 5.962, 10.478], [5.952, 9.884, 15.114], [4.216, 2.88, 5.45], [3.916, 10.18, 10.478], [5.182, 2.243, 12.756], [8.888, 6.669, 17.246], [3.613, 3.408, 9.87], [1.594, 2.156, 5.844], [10.28, 0.24, 6.197], [2.362, 7.375, 8.868], [5.097, 8.086, 9.453], [5.343, 1.454, 16.642], [8.092, 7.309, 8.385], [8.295, 1.705, 9.705], [4.267, 0.897, 12.771], [6.36, 2.103, 11.58], [3.715, 9.208, 7.642], [0.34, 8.147, 15.333], [9.197, 7.946, 11.276], [5.203, 6.975, 6.0], [0.804, 0.796, 14.171], [8.313, 3.641, 7.969], [8.628, 9.505, 16.002], [9.928, 7.3, 12.631], [0.012, 2.103, 7.994], [10.457, 6.932, 9.452], [4.516, 6.73, 7.44], [3.172, 1.799, 6.121], [5.078, 5.465, 5.375], [3.427, 1.845, 7.732], [1.802, 4.296, 11.426], [10.142, 3.56, 9.977], [3.462, 0.288, 5.564], [4.916, 3.97, 7.687], [3.39, 10.441, 15.552], [6.549, 10.236, 10.374], [9.313, 2.744, 8.862], [4.76, 6.748, 12.198], [0.502, 9.185, 8.302], [2.695, 9.675, 23.028], [4.132, 4.278, 24.866], [1.656, 2.523, 26.624], [4.465, 6.028, 26.677], [9.714, 2.521, 26.678], [1.656, 6.025, 26.624], [0.011, 0.02, 21.782], [7.069, 1.947, 18.94], [3.022, 9.525, 25.15], [6.905, 9.526, 26.622], [5.61, 7.774, 26.252], [0.358, 4.27, 26.253], [4.132, 0.776, 24.867], [1.604, 7.776, 24.665], [0.357, 7.771, 26.252], [0.294, 2.505, 22.977], [8.894, 7.99, 18.205], [0.36, 0.771, 26.253], [8.273, 9.524, 25.15], [0.863, 1.952, 20.621], [3.156, 1.057, 20.871], [9.384, 0.772, 24.866], [2.377, 2.661, 19.611], [6.855, 7.771, 24.665], [9.33, 4.002, 21.517], [1.656, 9.523, 26.624], [8.359, 0.688, 13.727], [6.906, 6.026, 26.625], [8.084, 2.285, 23.02], [5.935, 3.593, 18.131], [7.214, 4.027, 22.352], [6.996, 3.497, 20.418], [9.195, 5.244, 17.898], [3.769, 8.094, 22.431], [9.792, 3.281, 17.587], [3.021, 6.027, 25.151], [5.607, 0.774, 26.253], [4.464, 9.524, 26.677], [6.902, 2.523, 26.622], [1.64, 0.798, 16.041], [9.402, 1.902, 21.275], [9.715, 6.022, 26.675], [1.605, 4.274, 24.667], [2.038, 8.697, 18.782], [8.271, 2.521, 25.152], [8.272, 6.022, 25.15], [4.462, 2.528, 26.679], [5.622, 5.231, 21.834], [5.548, 2.664, 22.554], [3.961, 3.958, 20.22], [9.382, 4.27, 24.867], [2.983, 2.56, 23.094], [3.022, 2.526, 25.15], [6.854, 0.773, 24.666], [9.096, 2.34, 19.31], [5.607, 4.275, 26.254], [5.717, 4.901, 19.637], [6.852, 4.276, 24.668], [8.064, 5.961, 22.888], [1.605, 0.776, 24.666], [9.383, 7.773, 24.863], [6.368, 0.795, 22.53], [2.805, 1.079, 18.259], [3.383, 6.081, 23.039], [1.862, 1.03, 22.384], [0.11, 3.973, 15.805], [4.133, 7.776, 24.864], [9.714, 9.522, 26.677], [6.182, 3.101, 16.064], [5.304, 9.534, 22.368], [3.896, 4.205, 22.284], [7.604, 0.891, 20.954], [2.543, 2.633, 15.706], [8.372, 9.446, 23.025], [0.397, 4.392, 22.651], [9.362, 9.906, 17.798], [1.02, 6.878, 12.603], [10.164, 8.817, 22.556], [5.048, 6.245, 18.192], [5.308, 4.946, 15.713], [9.973, 6.998, 16.064], [1.676, 1.131, 11.623], [7.697, 0.13, 18.212], [3.638, 6.939, 13.346], [5.504, 6.656, 16.44], [8.573, 6.583, 13.358], [2.084, 4.953, 14.152], [7.944, 2.696, 16.873], [2.822, 10.184, 12.045], [10.491, 1.362, 17.061], [4.025, 7.421, 20.527], [1.863, 4.318, 21.424], [7.695, 9.573, 14.367], [7.406, 6.596, 16.468], [5.942, 2.597, 14.125], [1.696, 7.862, 21.494], [7.264, 6.294, 20.084], [3.977, 10.337, 19.245], [7.816, 5.209, 12.266], [4.028, 5.784, 11.087], [9.863, 5.266, 11.854], [10.348, 0.93, 12.597], [5.35, 1.104, 19.522], [1.917, 4.355, 16.035], [2.233, 7.183, 19.785], [6.089, 6.022, 12.742], [7.41, 7.313, 21.636], [1.299, 3.599, 18.241]]}, "structure_after_r2SCAN": {"cell_angstrom": [10.5, 10.5, 32.0], "elements": "Si Si O O O O Si Si O Si Si Si O O Si O O O O O Si Si Si O Si Si O O Si Si O Si O O O O O Si Si O O O O O O O O O O O Si O Si O O O Si O O O Si O O O O O O O O Si Si O O O O O O O O Hf Hf O Hf Hf O O Hf O O Hf Hf O O O Hf O O O O O O O Hf O O Hf Hf Hf Hf O O Hf Hf O O O Hf Hf O O O O O O Hf O O Hf Hf O O O O Hf O O Hf O O O Hf O Hf O O O Te Te O Te O O O O O O Te O O O Te O O O Te O O O O Te Te O O Te O Te Te O Te O", "tags": "010100010111011111010101011000001110111100011011101101011010000110011010122222112222222112211212121211111112222112212221112122121212211111221111111111111111111111111111111111111111", "positions_angstrom": [[0.085, 1.847, 6.393], [1.059, 8.163, 9.442], [5.733, 1.923, 9.055], [4.336, 9.746, 17.592], [9.48, 2.924, 5.762], [9.494, 8.159, 6.333], [8.336, 3.964, 6.388], [1.906, 6.683, 13.742], [6.788, 7.422, 6.103], [3.317, 4.325, 11.161], [6.72, 1.414, 10.223], [4.541, 10.694, 16.277], [6.843, 3.628, 5.814], [5.033, 8.387, 11.905], [5.174, 9.297, 10.549], [1.569, 7.681, 14.978], [8.518, 7.922, 21.018], [1.393, 8.996, 10.778], [8.656, 5.58, 6.284], [9.942, 8.769, 13.808], [0.212, 9.227, 6.684], [0.146, 4.038, 11.387], [4.4, 2.756, 8.66], [4.09, 3.577, 12.349], [8.275, 7.118, 6.765], [8.841, 7.111, 9.859], [0.47, 9.676, 16.214], [4.267, 8.167, 5.321], [3.259, 9.254, 6.072], [3.869, 7.798, 8.44], [1.657, 8.867, 5.96], [5.261, 3.991, 6.075], [10.138, 2.887, 12.456], [7.727, 6.054, 10.508], [5.659, 10.062, 15.228], [4.216, 2.88, 5.45], [3.794, 10.186, 10.412], [5.007, 2.272, 12.69], [8.563, 6.949, 17.156], [3.585, 3.442, 9.843], [1.594, 2.156, 5.844], [10.28, 0.24, 6.197], [2.362, 7.375, 8.868], [5.086, 8.12, 9.459], [5.123, 1.596, 16.851], [8.092, 7.309, 8.385], [8.275, 1.736, 9.747], [4.121, 0.921, 12.632], [6.261, 2.173, 11.59], [3.715, 9.208, 7.642], [0.138, 8.397, 15.324], [9.091, 8.112, 11.213], [5.203, 6.975, 6.0], [0.601, 1.051, 14.201], [8.313, 3.641, 7.969], [8.428, 9.76, 15.922], [9.778, 7.595, 12.629], [0.012, 2.103, 7.994], [10.425, 6.95, 9.504], [4.516, 6.73, 7.44], [3.172, 1.799, 6.121], [5.078, 5.465, 5.375], [3.427, 1.845, 7.732], [1.716, 4.374, 11.392], [10.137, 3.604, 9.928], [3.462, 0.288, 5.564], [4.916, 3.97, 7.687], [3.122, 10.838, 15.55], [6.465, 10.284, 10.444], [9.313, 2.744, 8.862], [4.624, 6.804, 12.212], [0.502, 9.185, 8.302], [1.921, 9.771, 22.869], [3.313, 4.386, 24.699], [0.836, 2.631, 26.457], [3.645, 6.136, 26.511], [8.895, 2.629, 26.512], [0.836, 6.133, 26.458], [-0.766, 0.132, 21.633], [6.339, 2.041, 18.79], [2.202, 9.633, 24.984], [6.085, 9.634, 26.456], [4.79, 7.882, 26.086], [-0.462, 4.378, 26.087], [3.312, 0.884, 24.7], [0.785, 7.884, 24.498], [-0.462, 7.879, 26.085], [-0.48, 2.634, 22.814], [8.551, 8.251, 18.12], [-0.459, 0.879, 26.087], [7.453, 9.632, 24.984], [0.136, 2.042, 20.461], [2.421, 1.116, 20.748], [8.565, 0.88, 24.699], [1.696, 2.785, 19.55], [6.035, 7.879, 24.498], [8.579, 4.141, 21.376], [0.836, 9.631, 26.457], [8.07, 0.886, 13.684], [6.087, 6.134, 26.458], [7.305, 2.384, 22.839], [5.285, 3.778, 18.009], [6.467, 4.15, 22.203], [6.234, 3.611, 20.29], [8.843, 5.512, 17.807], [3.003, 8.188, 22.243], [9.21, 3.51, 17.46], [2.201, 6.135, 24.984], [4.788, 0.882, 26.086], [3.644, 9.632, 26.511], [6.083, 2.631, 26.456], [1.329, 1.053, 16.12], [8.666, 2.051, 21.089], [8.896, 6.13, 26.509], [0.785, 4.382, 24.501], [1.64, 8.653, 18.472], [7.452, 2.629, 24.985], [7.452, 6.13, 24.984], [3.642, 2.636, 26.512], [4.886, 5.364, 21.729], [4.778, 2.786, 22.401], [3.262, 4.083, 20.092], [8.563, 4.378, 24.7], [2.195, 2.667, 22.924], [2.202, 2.634, 24.984], [6.035, 0.881, 24.5], [8.37, 2.571, 19.132], [4.787, 4.383, 26.088], [5.004, 5.071, 19.508], [6.032, 4.384, 24.501], [7.32, 6.091, 22.749], [0.785, 0.884, 24.499], [8.563, 7.881, 24.697], [5.605, 0.927, 22.29], [2.23, 1.171, 18.184], [2.584, 6.188, 22.883], [1.095, 1.111, 22.25], [-0.327, 4.109, 15.694], [3.314, 7.884, 24.697], [8.895, 9.63, 26.511], [5.635, 3.351, 15.976], [4.529, 9.654, 22.158], [3.163, 4.323, 22.16], [6.937, 0.996, 20.763], [2.204, 2.948, 15.864], [7.593, 9.566, 22.854], [-0.349, 4.509, 22.479], [8.972, 10.218, 17.751], [0.816, 7.047, 12.591], [9.361, 8.953, 22.403], [4.618, 6.46, 18.004], [5.004, 5.245, 15.538], [9.72, 7.252, 16.012], [1.493, 1.103, 11.615], [7.246, 0.358, 18.008], [3.445, 6.983, 13.321], [5.182, 6.93, 16.307], [8.503, 6.762, 13.32], [1.763, 5.145, 14.214], [7.443, 3.137, 16.585], [2.69, 10.177, 11.974], [9.962, 1.538, 16.996], [3.401, 7.32, 20.387], [1.125, 4.4, 21.258], [7.373, 9.827, 14.377], [7.081, 6.883, 16.367], [5.603, 2.568, 14.146], [1.096, 8.076, 21.19], [6.61, 6.353, 19.983], [3.349, 10.418, 19.228], [7.766, 5.336, 12.299], [3.934, 5.85, 11.061], [9.746, 5.286, 11.827], [10.209, 1.018, 12.615], [4.704, 1.177, 19.622], [1.412, 4.613, 16.08], [1.633, 7.214, 19.572], [5.987, 6.136, 12.736], [6.671, 7.411, 21.493], [0.728, 3.756, 18.158]]}, "run_times": ["melt and quench of 2 cells with the learned potential PET-MAD, 64 runs (180 atoms): 2,871 to 10,060 s each on 4 vCPUs (AMD EPYC, Intel Xeon).", "r²SCAN relaxation, 128 runs (180 atoms): 181 to 1,734 s each on 16 vCPUs (AMD EPYC, Intel Xeon).", "HSE06 single point, 4 runs (180 atoms): 1,315 to 2,470 s each on 16 vCPUs (Intel Xeon)."]}